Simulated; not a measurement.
{"subject": "Diffusion of one Y adatom on Pd(111)", "series": ["Adatoms on Pd(111), in which the adatom changes", "Y adatoms on metals' close-packed faces, in which the substrate's metal changes"], "substrate": "The cell has Pd₆₄ and one adatom, in 10.96 × 10.96 Å at 60°, and is 22.1 Å high. It was cut from the fcc crystal (a = 3.875 Å in PBEsol), with close-packed rows along x, and its lowest 32 atoms are held. The clean slab was relaxed in each semilocal method, also from one random shake, which found nothing lower by over 0.02 eV. No other reconstruction was tried, whatever the real face does.", "method": {"PBEsol": "Plane-wave PAW in the DFT code, with a cutoff of 420 eV (the middle of a smooth one), 3 × 3 k-points centred on Γ, Gaussian smearing of 0.15 eV extrapolated to zero, and a dipole correction. Sites and saddles were run without spin, unless a test of each found a lower magnetic state. Each site and saddle is converged to 0.03 eV/Å on DFT's own forces, and each saddle's DFT curvature along its path is negative or nearly zero, unless a doubt says otherwise. Forces had an SCF tolerance of 1e-6 eV an atom, which is looser than the default. Each energy had the default, and the program's search for lower electronic states. In a magnetic slab that search keeps the order of the slab's moments.", "r²SCAN+rVV10": "Converged in the same way at its own lattice constant (+0.4%), with a cutoff of 450 eV. Its points began at PBEsol's, and it had no search of its own for other sites or paths.", "RPBE": "Converged in the same way at its own lattice constant (+2.7%), with a cutoff of 420 eV. Its points began at PBEsol's, and it had no search of its own for other sites or paths.", "search": "The learned potential PET-MAD-S v1.6.0 and then PET-OMAD-S v1.0.0, corrected to this case's 11 PBEsol points, proposed the structures. From 6 unlike places it found 2 sites and traced 2 paths between sites, and 4 exchanges with one surface atom, of which DFT followed the lowest if it came within about 0.6 eV of the hops. Every energy here is DFT's, but which sites a saddle joins, and the stability of each point in other directions, rest on that corrected potential. An exchange that DFT didn't follow can still end far below the adatom's lowest site.", "left_out": "The energies have no zero-point or thermal part, and no spin–orbit coupling. The cell is neutral, and the surface has no defects but those named."}, "known_errors": ["Against 87 measured barriers on flat faces, mostly of metals, r²SCAN+rVV10's median error is 26% (0.08 eV), more often too high than too low, which misses our mark of 20%. Between cases that share an adatom or a substrate and differ by over 0.1 eV, it has the right order in 169 of 186 pairs, with a mean error of 47% of the mean difference. The measurements have errors too, and those of different laboratories sometimes differ severalfold. On the 67 that all three have, the median errors are 25% in r²SCAN+rVV10, 26% in PBEsol and 19% in RPBE.", "Against 26 measured adsorption energies of metal atoms, nearly all on metals, r²SCAN+rVV10's median error is 26% (0.53 eV; always guessing the measured median gives 15%), and it binds too strongly in 21. That misses our mark of 10%.", "A harder search from other starts, begun on another potential, was made for 24 random cases of this sort. It changed none of 31 barriers by over 0.03 eV, and 2 more had a value in only one of the searches. Rearranged structures are only met by chance, and it met one over 0.1 eV below the usual search's lowest in 1 of those cases. In one its lowest site was 1.6 eV (20%) higher.", "In 15 random cases on flat metals, two more layers with a finer k-mesh and more vacuum changed barriers by a mean of 0.01 eV (2% of their mean size) and at most 0.03 eV, and adsorption energies by a mean of 0.04 eV (1% or less of their mean size) and at most 0.14 eV. In 1 case the larger cell gave no barrier. In one more the two cells' lowest sites were unlike structures, 2.8 eV apart.", "In 11 random cases on flat metals, a wider cell changed barriers by a mean of 0.01 eV (3% of their mean size) and at most 0.07 eV, and adsorption energies by a mean of 0.04 eV (1% of their mean size) and at most 0.11 eV. In one more the two cells' lowest sites were unlike structures, 1.1 eV apart."], "meanings": "An adsorption energy is from the clean slab and the free atom, and is negative where the atom binds. A barrier for hopping is the highest saddle on the lowest route that was found from the adatom's lowest site to a copy of it, less that site's energy. A structure counts as rearranged, and not as a site, if an atom of the slab has left its place, or if the adatom lies over 2 Å below where it would touch the slab from above (by covalent radii).", "doubts": ["Some of these results are doubtful; see the notes after them."], "energies_eV": {"barrier for hopping, in the easiest direction": {"PBEsol": 0.115, "r²SCAN+rVV10": 0.105, "RPBE": 0.091}, "adsorption energy": {"PBEsol": -7.171, "r²SCAN+rVV10": -6.865, "RPBE": -5.945}}, "agreement_between_methods": ["The barrier for hopping spans 0.024 eV among these 3 methods, or 23% of their mean size.", "The adsorption energy spans 1.226 eV among these 3 methods, or 18% of their mean size.", "They agree on the sign of each energy that more than one of them gives."], "rates_per_second": {"about": "At 25, 100, 250 and 400 °C, for crossing one copy of that saddle from the site that its barrier counts from, by transition-state theory with no tunnelling or recrossing. Every method takes PBEsol's prefactors, which treat the adatom alone, on a held slab, as a quantum harmonic oscillator. The prefactors haven't been checked against measurements, and an error of 0.1 eV in a barrier changes a rate 49-fold at 25 °C and 5.6-fold at 400 °C.", "hopping, in the easiest direction": {"prefactor": "1.8e12, 1.8e12, 1.8e12, 1.8e12 (from vibrations of 2.3, 2.3 and 6.0 THz at the site, and 3.0 and 6.0 THz across the saddle)", "note": "The barrier is under 3 kT from 100 °C in RPBE, and from 250 °C in PBEsol and r²SCAN+rVV10. The motion is then no longer by separate hops, and the rate is only a scale.", "PBEsol": "2.1e10, 5.1e10, 1.4e11, 2.5e11", "r²SCAN+rVV10": "3.1e10, 7.0e10, 1.8e11, 3.0e11", "RPBE": "5.3e10, 1.1e11, 2.4e11, 3.8e11", "fastest_over_slowest": "2.5, 2.1, 1.7, 1.5"}}, "routes_in_PBEsol": {"barrier for hopping, in the easiest direction": "Routes of this height span the whole plane. On the corrected potential one of them has 2 moves, of 1.6 and 1.6 Å, and advances by (-1.4, 2.4) Å."}, "sites_and_saddles_in_PBEsol": {"lowest site": {"place": "an hcp hollow (above an atom of the second layer)", "nearest_neighbours_A": "3 Pd at 2.53", "height_over_the_clean_slab's_outermost_atom_A": 1.91, "most_displaced_atom_of_the_slab": "Pd, by 0.08 Å", "adatom's_Bader_charge_e": 1.47, "adatom's_Hirshfeld_moment_muB": 0.0, "change_in_the_work_function_eV": -1.52, "atoms_around_the_adatom_A": "Y 0.00 0.00 0.00; Pd 0.00 -1.66 -1.91; Pd 1.44 0.83 -1.91; Pd -1.44 0.83 -1.91; Pd 2.74 -1.58 -1.87; Pd -2.74 -1.58 -1.87; Pd 0.00 3.16 -1.87; Pd 0.00 0.00 -4.14"}, "saddle of the hop": {"energy_over_the_lowest_site_eV": 0.115, "place": "0.2 Å from a bridge", "nearest_neighbours_A": "2 Pd at 2.47, 1 Pd at 2.80", "height_over_the_clean_slab's_outermost_atom_A": 1.93, "most_displaced_atom_of_the_slab": "Pd, by 0.12 Å", "adatom's_Bader_charge_e": 1.47, "adatom's_Hirshfeld_moment_muB": 0.0, "change_in_the_work_function_eV": -1.51, "adatom's_rough_share_of_the_motion_along_the_path": 0.92, "atoms_around_the_adatom_A": "Y 0.00 0.00 0.00; Pd 0.93 -1.17 -1.96; Pd -0.55 1.39 -1.96; Pd -1.85 -1.07 -1.82; Pd 2.21 1.28 -1.83; Pd -0.50 -3.47 -1.90; Pd -3.26 1.30 -1.90"}, "other site 1": {"energy_over_the_lowest_site_eV": 0.087, "place": "an fcc hollow (above no atom of the second layer)", "nearest_neighbours_A": "3 Pd at 2.53", "height_over_the_clean_slab's_outermost_atom_A": 1.95, "most_displaced_atom_of_the_slab": "Pd, by 0.07 Å", "adatom's_Bader_charge_e": 1.47, "adatom's_Hirshfeld_moment_muB": 0.0, "change_in_the_work_function_eV": -1.53, "atoms_around_the_adatom_A": "Y 0.00 0.00 0.00; Pd 0.00 1.65 -1.92; Pd -1.42 -0.82 -1.92; Pd 1.43 -0.82 -1.92; Pd -2.74 1.58 -1.90; Pd 0.00 -3.17 -1.90; Pd 2.74 1.58 -1.90"}}, "clean_surface": {"work_function_eV": {"PBEsol": 5.4, "r²SCAN+rVV10": 5.29, "RPBE": 5.04}, "top_layer's_d_band_centre_from_the_Fermi_level_eV": {"PBEsol": {"Pd": -1.79}}, "largest_Hirshfeld_moment_of_an_atom_muB": {"PBEsol": 0.0, "r²SCAN+rVV10": 0.5, "RPBE": 0.41}}, "free_atom": {"moment_muB": {"PBEsol": 1.0, "r²SCAN+rVV10": 1.0, "RPBE": 1.0}}, "notes_on_the_results": {"doubts": ["The clean slab is magnetic in r²SCAN+rVV10 (up to 0.50 μB on an atom) and RPBE (up to 0.41 μB on an atom), but not in PBEsol. That magnetism may be an error of the functional, which its values then carry."]}, "run_times": ["r²SCAN+rVV10 relaxation of a bulk metal in the DFT code (1 atoms): 9 s on 8 vCPUs (AMD EPYC).", "r²SCAN+rVV10 relaxation of a clean slab (64 atoms): 696 s on 16 vCPUs (AMD EPYC).", "PBEsol relaxation of a bulk metal in the DFT code (1 atoms): 7 s on 8 vCPUs (AMD EPYC).", "PBEsol relaxation of a clean slab, 2 runs (64 atoms): 76 to 222 s each on 16 vCPUs (AMD EPYC).", "search for sites and paths on the learned potential PET-MAD-S v1.6.0 (65 atoms): 239 s on 8 vCPUs (AMD EPYC).", "PBEsol single points that steer the search in the DFT code, 3 runs (65 atoms): 9 to 15 s each on one H100.", "search for sites and paths on the learned potential PET-OMAD-S v1.0.0, corrected to the DFT points so far, 2 runs (65 atoms): 90 to 395 s each on 8 vCPUs (AMD EPYC).", "PBEsol points that settle a minimum, and its search for lower states, in the DFT code, 2 runs (65 atoms): 29 to 34 s each on one H100.", "PBEsol points that settle a saddle, and its search for lower states, in the DFT code (65 atoms): 45 s on one H100.", "PBEsol single point of a clean slab, with the search for lower states, in the DFT code (64 atoms): 229 s on 16 vCPUs (AMD EPYC).", "PBEsol states of a free atom in the DFT code (1 atoms): 35 s on 8 vCPUs (Intel Xeon).", "PBEsol single points for the adatom's vibrations in the DFT code, 2 runs (65 atoms): 17 to 21 s each on one H100.", "r²SCAN+rVV10 single point of a clean slab, with the search for lower states, in the DFT code (64 atoms): 250 s on 16 vCPUs (AMD EPYC).", "r²SCAN+rVV10 states of a free atom in the DFT code (1 atoms): 132 s on 8 vCPUs (Intel Xeon).", "r²SCAN+rVV10 points that settle a minimum, and its search for lower states, in the DFT code, 2 runs (65 atoms): 37 to 44 s each on one H100.", "r²SCAN+rVV10 points that settle a saddle, and its search for lower states, in the DFT code (65 atoms): 45 s on one H100.", "RPBE relaxation of a bulk metal in the DFT code (1 atoms): 12 s on 8 vCPUs (AMD EPYC).", "RPBE relaxation of a clean slab, 2 runs (64 atoms): 30 to 203 s each on 16 vCPUs (AMD EPYC).", "RPBE single point of a clean slab, with the search for lower states, in the DFT code (64 atoms): 193 s on 16 vCPUs (AMD EPYC).", "RPBE states of a free atom in the DFT code (1 atoms): 20 s on 8 vCPUs (AMD EPYC).", "RPBE points that settle a minimum, and its search for lower states, in the DFT code, 2 runs (65 atoms): 40 to 46 s each on one H100.", "RPBE points that settle a saddle, and its search for lower states, in the DFT code (65 atoms): 43 s on one H100."]}